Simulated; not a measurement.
{"formula": "PdPtIn", "space_group": "P2_1/m", "property": "Bader charges", "method": {"name": "r²SCAN, with Bader's analysis of the density", "program": "our DFT code", "known_error": "In our tests on over 100 crystals, our DFT code's and VASP's mean charges of an element differed by 0.01 e in the median, and by about 0.3 e at most, in perchlorates, where our DFT code's match a calculation with all the electrons."}, "notes": ["A Bader charge is not an oxidation state: in a salt it's usually smaller, and in an alloy it also counts how the atoms share the space.", "Our own script averages the atoms' charges, and gives any maximum of the density on a bond between two like atoms of a non-metal or metalloid to those atoms.", "Electrons between the atoms, as in an electride, count as an atom's unless the density has a maximum there.", "The values leave out spin–orbit coupling."], "structure": {"cell": {"a": 4.916, "b": 4.703, "c": 4.921, "beta": 118.63}, "sites": [["Pd", "2e", 0.1617, 0.25, 0.0087], ["Pt", "2e", 0.8299, 0.25, 0.3551], ["In", "2e", 0.5058, 0.25, 0.7061]], "relaxed_in": "r²SCAN", "starting_structure": "a calculated one from the Alexandria database"}, "values": {"mean_charges_e": {"Pd": -0.24, "Pt": -0.64, "In": 0.88}, "mean_basin_volumes_Å3": {"Pd": 16.3, "Pt": 19.1, "In": 14.6}}, "ground_state": {"method": "r²SCAN", "program": "our DFT code", "energy_above_hull_meV_per_atom": 88, "magnetic_order": "none"}, "notes_on_the_results": {"notes": ["The remaining notes are on the crystal's structure and ground state.", "Another structure of this formula, one from Alexandria in space group C2/m, lies 65 meV per atom below the crystal."]}, "run_times": {"this_property": ["Our DFT code, r²SCAN single point with Bader charges (6 atoms, 900 k-points): 46 s on 4 vCPUs (Intel Xeon)."]}}